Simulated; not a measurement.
{"formula": "Ba2LaRuO6", "space_group": "R-3", "property": "electric field gradients and quadrupole couplings", "method": {"name": "r²SCAN", "program": "dft", "known_error": "In our tests on 74 crystals, none a known magnet or with a U, 83 quadrupole couplings lay typically 10% from the measured ones, but small ones can be far off, and in four salts with nearly degenerate d orbitals Fe's Mössbauer splittings were mostly 1.6 to 3 times too large."}, "notes": ["The gradients are for atoms at rest. Vzz is the tensor's principal value of largest size. A coupling is the size of eQVzz/h, for the isotope's tabulated quadrupole moment Q (Stone, IAEA, INDC(NDS)-0833, 2021).", "The gradients are those of the magnetic state, whose order, uneven filling of the orbitals or slight distortion can give a site a gradient or an asymmetry that the structure's symmetry forbids. Where it makes a site's atoms differ, the largest is given. An NQR line leaves out the hyperfine field of that order, which would split it.", "The remaining notes are on the crystal's structure and ground state.", "A measured crystal that otherwise matches it is reported with a distortion to a lower symmetry, which the calculated one lacks.", "r²SCAN can choose the wrong magnetic order, or give one to a crystal that really has none."], "caution": "The crystal's structure or ground state is in some doubt; see the notes after the results.", "values": {"sites": {"Ba": {"Vzz_1e21_V_per_m2": 2.85, "asymmetry": 0.05, "isotope": "137Ba", "quadrupole_coupling_size_MHz": 16.3, "highest_NQR_line_MHz": 8.15}, "La": {"Vzz_1e21_V_per_m2": 3.68, "asymmetry": 0.01, "Vzz_axis": "along c", "isotope": "139La", "quadrupole_coupling_size_MHz": 18.4, "highest_NQR_line_MHz": 3.93}, "Ru": {"Vzz_1e21_V_per_m2": 0.33, "asymmetry": 0.07, "isotope": "101Ru", "quadrupole_coupling_size_MHz": 3.62, "highest_NQR_line_MHz": 1.08}, "O": {"Vzz_1e21_V_per_m2": 4.72, "asymmetry": 0.18, "isotope": "17O", "quadrupole_coupling_size_MHz": 2.92, "highest_NQR_line_MHz": 0.87}}}, "structure": {"cell": {"a": 6.085, "c": 14.68}, "sites": [["Ba", "6c", 0, 0, 0.2519], ["La", "3a", 0, 0, 0], ["Ru", "3b", 0, 0, 0.5], ["O", "18f", 0.0333, 0.4721, 0.2434]], "relaxed_in": "r²SCAN", "starting_structure": "a calculated one from the Materials Project"}, "ground_state": {"method": "r²SCAN", "program": "dft", "energy_above_hull_meV_per_atom": 0, "magnetic_order": "antiferromagnetic"}, "notes_on_the_results": {"notes": ["The remaining notes are on the crystal's structure and ground state.", "Without a U, the gap in r²SCAN of a compound with moments on an open d shell can be several times too narrow.", "The ground state leaves out spin–orbit coupling, which is strong on Ru, and can change or remove the moments, and with them the order and any gap."]}, "run_times": {"this_property": ["r²SCAN single point with electric field gradients (20 atoms, 108 k-points, spin-polarised): 39 s on 16 vCPUs (AMD EPYC)."]}}